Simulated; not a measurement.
{"formula": "Lu2Fe12P7", "space_group": "P-6", "property": "altermagnetism and spin splitting", "method": {"name": "r²SCAN", "program": "dft", "known_error": "Its classing of a given order agreed with a second analysis for all 137 antiferromagnets in our tests, so it is as sure as the calculated order and structure."}, "notes": ["The remaining notes are on the crystal's structure and ground state.", "r²SCAN puts the magnetic metals Cr, Fe and Co too low in energy beside many of their compounds, so one that has been made can seem unstable, most of all where that element is among its competing phases.", "A non-collinear magnetic order, of which none was calculated, may be lower.", "r²SCAN can give a metal moments that are too large, or that the real one lacks, and can choose the wrong order."], "caution": "The crystal's structure or ground state is in some doubt; see the notes after the results.", "structure": {"cell": {"a": 9.195, "c": 3.523}, "sites": [["Lu", "1a", 0, 0, 0], ["Lu", "1d", "1/3", "2/3", 0.5], ["Fe", "3j", 0.0963, 0.3836, 0], ["Fe", "3j", 0.394, 0.2225, 0], ["Fe", "3k", 0.0583, 0.7698, 0.5], ["Fe", "3k", 0.5399, 0.115, 0.5], ["P", "1e", "2/3", "1/3", 0], ["P", "3j", 0.0775, 0.62, 0], ["P", "3k", 0.261, 0.055, 0.5]], "relaxed_in": "r²SCAN", "starting_structure": "a calculated one from the Materials Project"}, "values": {"is_altermagnet": false, "largest_spin_moment_within_a_sphere_μB": 2.7}, "ground_state": {"method": "r²SCAN", "program": "dft", "energy_above_hull_meV_per_atom": 27, "magnetic_order": "antiferromagnetic"}, "notes_on_the_results": {"notes": ["In the calculated order, spins are parallel out to 2.54 Å, and opposed in half of the Fe2–Fe3 pairs at 2.58 Å and in none of the Fe1–Fe2 pairs at 2.58 Å. That leaves out the Fe atoms with smaller moments. An element's sites are numbered as they come in the structure. The real crystal's pattern can be another.", "It isn't an altermagnet, since a translation takes one spin's atoms to the other's, which makes the two spins' bands the same at every k-point. None of the orders that were searched is one.", "The remaining notes are on the crystal's structure and ground state.", "In its magnetic order, a distortion strains the crystal by up to 0.4% and shifts atoms by up to 0.05 Å, which is averaged out in the structure that is given."]}}